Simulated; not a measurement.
{"formula": "La7Os4C9", "space_group": "C2/m", "property": "orbital make-up of the electronic states", "method": {"name": "r²SCAN, with Löwdin's projections of the states", "program": "our DFT code", "known_error": "In our tests on 61 crystals, our DFT code and VASP agreed within 0.05 eV on a centre and 1 point on a share nine times in ten, but another choice of orbitals often changes a share by 10 to 60% of itself, and typically moves a centre by 0.1 eV, or by 0.3 for an early metal's d and 0.7 for a metal's p."}, "notes": ["Our DFT code projects the states on free atoms' orbitals, made orthogonal by Löwdin's method, and our own script averages over energy, so counts and shares are approximate.", "A shell's centre is the mean energy of the middle 80% of its filled states, over all its element's atoms, and its marks are the means around their 10% and 90% points. Its count includes its share of the bonds, so a formally empty shell has one too.", "Energies are from the Fermi level, and states are counted down to −12 eV, or −17 for La 5d and C 2p. A shell may have gaps between its marks, so its centre is a mean and needn't be a level. Weight in a distant band can pull a mark far out, and the centre too.", "Densities of states are of both spins, and are converged to about 5%, except beside narrow peaks and in dips. Those at the Fermi level are averaged over about 0.1 eV, so beside a steep edge they take in its tail.", "The rest of the states lies in shells that aren't named, such as most elements' outer s, or in no orbital, as between the atoms. Most metals' empty p shells aren't projected on, so their neighbours' counts and shares take in part of that weight.", "The d shell of La is wide enough to take in part of the neighbours' states, so its weight in the filled states and at the Fermi level can be too high.", "The f shell of La is empty in the free atom, so its count is mixed in from other states, and its weight in the filled states and at the Fermi level depends much on the projection.", "These states are calculated without spin–orbit coupling, which would split Os 5d."], "values": {"filled_shells": {"La 5d": {"electrons_per_atom": 2.0, "centre_eV": -2.83, "lower_mark_eV": -8.1, "upper_mark_eV": -0.5}, "La 4f": {"electrons_per_atom": 0.2, "centre_eV": -2.19, "lower_mark_eV": -5.6, "upper_mark_eV": -0.3}, "Os 5d": {"electrons_per_atom": 6.6, "centre_eV": -3.5, "lower_mark_eV": -7.2, "upper_mark_eV": -1.4}, "C 2p": {"electrons_per_atom": 3.1, "centre_eV": -4.29, "lower_mark_eV": -7.6, "upper_mark_eV": -1.7}}, "states_at_the_fermi_level_per_eV_per_atom": 0.32, "mean_states_per_eV_per_atom_in_ranges_from_the_fermi_level": {"−1.5 to 0 eV": 0.38, "−0.3 to 0 eV": 0.38, "0 to 0.3 eV": 0.32, "0 to 1.5 eV": 0.54}, "shares_at_the_fermi_level_percent": {"La 5d": 48, "Os 5d": 20, "C 2p": 13, "La 4f": 7, "the rest": 12}, "states_at_the_fermi_level_per_eV_per_atom_of_its_element": {"La 5d": 0.44, "La 4f": 0.064, "Os 5d": 0.33, "C 2p": 0.095}}, "structure": {"cell": {"a": 12.02, "b": 5.44, "c": 11.977, "beta": 110.8}, "sites": [["La", "2a", 0, 0, 0], ["La", "4i", 0.1397, 0, 0.6174], ["La", "4i", 0.1447, 0, 0.3208], ["La", "4i", 0.3725, 0, 0.1561], ["Os", "4i", 0.3589, 0, 0.8588], ["Os", "4i", 0.4348, 0, 0.5721], ["C", "2b", 0, 0.5, 0], ["C", "4i", 0.0809, 0, 0.8208], ["C", "4i", 0.1982, 0, 0.8554], ["C", "4i", 0.3865, 0, 0.7101], ["C", "4i", 0.3931, 0, 0.3888]], "relaxed_in": "r²SCAN", "starting_structure": "a calculated one from the Materials Project"}, "ground_state": {"method": "r²SCAN", "program": "our DFT code", "energy_above_hull_meV_per_atom": 0, "magnetic_order": "none"}, "notes_on_the_results": {"notes": ["Within 1.5 eV of the Fermi level the density of states, per eV and atom and averaged over about 0.1 eV, is highest (0.80) at the upper end of that range. Within 1.5 eV of the Fermi level it is lowest (0.19) at −0.45 eV."]}, "run_times": {"this_property": ["Our DFT code, r²SCAN single point with density of states (20 atoms, 8×8×8 k-mesh, 14×14×14 k-mesh for the density of states): 4.3 min on 16 vCPUs (AMD EPYC)."]}}